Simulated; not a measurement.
{"formula": "K4CoMo4O15", "space_group": "P-1", "property": "refractive index and optical absorption", "method": {"name": "r²SCAN+U by independent particles, moved to HSE06's gap, without excitons, local fields, phonons or spin–orbit coupling", "program": "dft", "known_error": "We have no test on magnets, and in our tests on 54 other crystals with direct gaps over 1.2 eV, it missed the refractive index measured below the gap by 3% on average."}, "notes": ["In a magnet one shift for all transitions is crude, and those within an ion's own shell, which colour many such crystals, are missing.", "The onsets share the error of HSE06's gap. In our tests on 44 magnetic insulators of 3d metals, HSE06 missed the measured gap, mostly an edge of absorption, by 0.7 eV on average, and was usually too wide.", "Coordinates of k are in the reciprocal axes of the conventional cell.", "The remaining notes are on the crystal's structure and ground state.", "The crystal's structure is within 0.1 Å of space group P-3.", "In our tests on oxides, the gap in r²SCAN with a U missed measured ones by 0.5 eV on average, and was about as often too wide as too narrow.", "r²SCAN+U can choose the wrong magnetic order, or give one to a crystal that really has none.", "With a U, an order of the d orbitals can distort a crystal far more than it really does."], "structure": {"cell": {"a": 8.163, "b": 10.295, "c": 10.299, "alpha": 119.96, "beta": 90.04, "gamma": 90}, "sites": [["K", "1a", 0, 0, 0], ["K", "1d", 0.5, 0, 0], ["K", "2i", 0.1381, 0.0926, 0.6973], ["K", "2i", 0.139, 0.3033, 0.3962], ["K", "2i", 0.1388, 0.6047, 0.9075], ["Co", "2i", 0.4717, 0.3316, 0.6663], ["Mo", "2i", 0.1457, 0.6665, 0.3335], ["Mo", "2i", 0.3645, 0.3411, 0.014], ["Mo", "2i", 0.3643, 0.9862, 0.3262], ["Mo", "2i", 0.3652, 0.6741, 0.6604], ["O", "2i", 0.054, 0.5197, 0.3454], ["O", "2i", 0.0539, 0.6547, 0.175], ["O", "2i", 0.0539, 0.825, 0.48], ["O", "2i", 0.2104, 0.2186, 0.0056], ["O", "2i", 0.2114, 0.7887, 0.7828], ["O", "2i", 0.2106, 0.994, 0.2114], ["O", "2i", 0.3406, 0.1476, 0.5084], ["O", "2i", 0.341, 0.3628, 0.8531], ["O", "2i", 0.342, 0.4919, 0.6391], ["O", "2i", 0.3442, 0.8146, 0.3352], ["O", "2i", 0.3448, 0.5215, 0.1857], ["O", "2i", 0.3448, 0.666, 0.48], ["O", "2i", 0.4402, 0.2606, 0.27], ["O", "2i", 0.441, 0.0096, 0.7386], ["O", "2i", 0.4413, 0.7292, 0.9909]], "relaxed_in": "r²SCAN+U (U = 2.3 eV on Co and 2.7 eV on Mo)", "starting_structure": "a measured one from the Crystallography Open Database"}, "values": {"refractive_index_at_long_wavelengths": 1.92, "electronic_permittivity": 3.7, "refractive_index_at_589_nm": 1.97, "refractive_index_at_589_nm_by_polarisation": {"along a": 1.94, "nearly perpendicular to the ab plane": 1.99, "at 4° from b": 1.99}, "birefringence_at_long_wavelengths": 0.037, "birefringence_at_589_nm": 0.047, "abbe_number": 26, "onset_of_direct_absorption_at_1_per_μm_eV": 4.24, "onset_above_band_gap_eV": 0.04, "onset_of_direct_absorption_at_10_per_μm_eV": 5.1, "direct_absorption_at_589_nm_per_μm": 0, "efficiency_of_an_ideal_solar_cell_0.5_μm_thick_by_direct_absorption_percent": 0.0}, "ground_state": {"method": "r²SCAN+U", "program": "dft", "energy_above_hull_meV_per_atom": 0, "magnetic_order": "antiferromagnetic"}, "notes_on_the_results": {"notes": ["Every transition is moved up by 0.82 eV, which makes the least direct gap 4.20 eV, as in HSE06. That is also its band gap, to within 0.02 eV.", "The transition across r²SCAN+U's least direct gap, at the zone-boundary point k = (0, 0, 0.5), is weak: its Kane energy 2|p|²/m is 0.02 eV, as a mean over polarisations. The first transition at that point whose mean Kane energy is 1 eV or more lies 1.36 eV higher.", "Some polarisation reaches 1 per μm at 4.20 eV, and at 4.43 eV all of them do, a spread of 0.22 eV. The first polarisation lies at 5° from c and the last at 14° from a, 81° apart. In between, the strongest absorption falls back to 1.5 per μm, at 4.34 eV.", "Up to 11 eV, the mean ε₂, smoothed by 0.1 eV, has peaks of 6.3 at 6.1 eV and 4.5 at 8.4 eV.", "The remaining notes are on the crystal's structure and ground state.", "The crystal's relaxation began in space group P-3 with 48 atoms in the primitive cell, and didn't keep that symmetry."]}, "run_times": {"this_property": ["HSE06 single point with band energies (48 atoms, 8 k-points, bands at 4 k-points, spin-polarised): 3.0 min on 32 vCPUs (AMD EPYC).", "r²SCAN+U single point with independent-particle optics (48 atoms, 64 k-points, 403 bands, k·p interpolation between the k-points, spin-polarised): 11 min on 16 vCPUs (AMD EPYC).", "r²SCAN+U single point with independent-particle optics (48 atoms, 64 k-points, 1 k-point for the optics, 128 empty bands, spin-polarised): 16 min on 16 vCPUs (AMD EPYC).", "Together these used 8.7 vCPU-hours."]}}